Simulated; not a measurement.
{"formula": "CuAu9In2", "space_group": "P4/mmm", "property": "optical response and colour of a metal", "method": {"name": "r²SCAN", "program": "dft", "known_error": "In our tests on 21 metals, its reflectance near 633 nm missed the measured one by 4 percentage points in the median, but by 19 to 28 in copper, TiN and AuAl₂, and in an earlier test by 38 in VN."}, "notes": ["The spectrum is that of independent particles, without local fields or spin–orbit coupling. The free electrons' damping isn't calculated, but taken as 0.1 eV. The transitions between bands are smeared by 0.1 eV, and their lifetimes, which would smooth peaks and dips, are left out.", "A reflectance is a flat surface's at normal incidence, and the colour is that of its mirror reflection in daylight. They and ε are means over polarisations. The film is free-standing and has that mean ε, and the sunlight is AM1.5G. The sphere is far smaller than the wavelength, and a value for a range is a mean over photon energy.", "r²SCAN puts the filled d bands of Au too high, so any transitions from them begin too low, in a true metal by some tenths of an eV.", "The lowest plasmon is taken as the first energy at which ε₁ rises through zero with an ε₂ under 2, or under 5 if that zero is sharp."], "values": {"unscreened_plasma_energy_of_free_electrons_eV": 7.65, "least_unscreened_plasma_energy_over_polarisations_eV": 7.35, "polarisation_of_plasmon_and_onset": "none, as they are those of the mean ε", "lowest_plasmon_eV": null, "interband_onset_eV": null, "reflectance_percent": {"450 nm": 55, "550 nm": 63, "633 nm": 72, "650 nm": 74}, "permittivity_at_633_nm": {"ε1": -11, "ε2": 8.6}, "interband_ε2": {"0.5 eV": 74, "0.75 eV": 24, "1 eV": 11, "1.25 eV": 6.3, "1.5 eV": 5.5, "2 eV": 7.9, "3 eV": 8.2, "5 eV": 5.0}, "plasmonic_quality_−ε1/ε2_at_633_nm": 1.3, "colour_CIELAB": {"L*": 84, "a*": 5, "b*": 8, "C*": 9}, "sunlight_absorbed_by_an_opaque_piece_percent": 22, "daylight_through_a_10_nm_film_percent": 39, "width_of_hyperbolic_range_eV": 0.0, "absorption_of_a_small_sphere_in_water_um2_per_um3": {"400 to 700 nm": 25, "700 to 1350 nm": 1.9}, "mean_interband_ε2_from_800_to_2500_nm": 18}, "structure": {"cell": {"a": 4.158, "c": 12.251}, "sites": [["Cu", "1a", 0, 0, 0], ["Au", "1c", 0.5, 0.5, 0], ["Au", "2e", 0, 0.5, 0.5], ["Au", "2h", 0.5, 0.5, 0.3271], ["Au", "4i", 0, 0.5, 0.1553], ["In", "2g", 0, 0, 0.3263]], "relaxed_in": "r²SCAN", "starting_structure": "a calculated one from the Alexandria database"}, "ground_state": {"method": "r²SCAN", "program": "dft", "energy_above_hull_meV_per_atom": 25, "magnetic_order": "none"}, "notes_on_the_results": {"notes": ["The free electrons' plasma energy is 7.65 eV (7.8 across c and 7.4 along c). The mean ε₁ first rises through zero at 5.43 eV, but with an ε₂ of 4.7 that is too damped to count as a plasmon. With such a loss a zero counts only if its width is under a fifth of its energy, and this one's width is more than that energy. The mean ε has no plasmon up to 23 eV.", "Up to 8 eV, the mean ε₂ of the transitions between bands has a local peak of 9.8 at 2.7 eV. It is already over 1 at 0.3 eV, the lowest energy that is looked at, so no onset is given.", "At 633 nm, depending on the polarisation, it reflects 71% across c and 74% along c, a contrast of 3 points.", "The absorption of a small sphere of it in water has no strong, clear peak between 0.5 and 5 eV, but rises to 80 μm² per μm³ by 5 eV. The sphere's plasmon needs ε₁ near −3.5 and a small ε₂.", "From 6.63 eV to 6.99 eV, ε₁ is negative for one polarisation and positive for another, and that is the widest of several such stretches. But to count as hyperbolic it has to be larger in size than ε₂ in both, and no such range is 0.05 eV wide. Within that stretch it comes nearest at 6.73 eV, where ε is −0.11 + 4.8i across c and 0.11 + 4.7i along c."]}, "run_times": {"this_property": ["r²SCAN single point with independent-particle optics (12 atoms, 288 k-points, 175 bands, k·p interpolation between the k-points): 2.8 min on 4 vCPUs (Intel Xeon)."]}}